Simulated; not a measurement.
{"formula": "C12H16FeN2O8", "space_group": "C2/m", "property": "band gap", "method": {"name": "HSE06, without phonons or spin–orbit coupling", "program": "dft", "known_error": "In our tests on 44 magnetic insulators of 3d metals, HSE06 missed the measured gap, mostly an edge of absorption, by 0.7 eV on average, and was usually too wide."}, "notes": ["Whether the gap is direct is judged in the zone of the magnetic cell, which is twice as large as the crystal's primitive cell and folds its bands.", "The remaining notes are on the crystal's structure and ground state.", "r²SCAN+rVV10 can choose the wrong magnetic order, or give one to a crystal that really has none."], "caution": "The crystal's structure or ground state is in some doubt; see the notes after the results.", "values": {"band_gap_eV": 2.35, "gap_type": "direct", "least_direct_gap_eV": 2.35}, "structure": {"cell": {"a": 13.939, "b": 6.61, "c": 8.437, "beta": 117.49}, "sites": [["N", "4i", 0.1492, 0, 0.2395], ["H", "4i", 0.07, 0, 0.3959], ["H", "4i", 0.2451, 0, 0.111], ["H", "4i", 0.4154, 0, 0.6861], ["H", "4i", 0.418, 0, 0.3873], ["H", "8j", 0.0985, 0.1625, 0.827], ["H", "8j", 0.1095, 0.3194, 0.9781], ["Fe", "2a", 0, 0, 0], ["C", "4i", 0.1482, 0, 0.3973], ["C", "4i", 0.2313, 0, 0.7287], ["C", "4i", 0.2417, 0, 0.5601], ["C", "4i", 0.2462, 0, 0.2407], ["C", "4i", 0.3417, 0, 0.5605], ["C", "4i", 0.3431, 0, 0.3967], ["O", "4i", 0.1365, 0, 0.712], ["O", "4i", 0.3163, 0, 0.876], ["O", "8j", 0.06, 0.224, 0.888]], "relaxed_in": "r²SCAN+rVV10", "starting_structure": "a measured one from the Crystallography Open Database"}, "ground_state": {"method": "r²SCAN+rVV10", "program": "dft", "energy_above_hull_meV_per_atom": 152, "band_gap_eV": 0.94, "magnetic_order": "antiferromagnetic", "kind_of_order_is_decided_in_this_method": false}, "notes_on_the_results": {"notes": ["The remaining notes are on the crystal's structure and ground state.", "Its volume ends 7% smaller than in the measured structure from which it began. The calculation leaves out thermal and zero-point expansion.", "The magnetic order is undecided, since the lowest states are too close to rank with confidence.", "The gap depends on the order: in r²SCAN+rVV10 and on the same k-points, another state, with a net moment of 4.0 μB per formula unit, has a gap that is 0.10 eV narrower."]}, "run_times": {"this_property": ["HSE06 single point with band energies (78 atoms, 15 k-points, bands at 5 k-points, spin-polarised): 56 s on 32 vCPUs (AMD EPYC)."]}}